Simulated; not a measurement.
{"formula": "ScZrZn17", "space_group": "R3m", "property": "relaxed structure and formation energy", "method": {"name": "r²SCAN", "program": "dft", "known_error": "On alloys and other crystals with few anions or none in our tests, it missed measured formation enthalpies by 0.05 eV per atom and volumes by 1.5% on average. Its competing phases and elements may have used any of our builds. Put on one zero, their energies agreed within 0.13 meV per atom in nine of ten, but about one magnetic run in fifty ended in another state."}, "notes": ["A learned potential took the relaxation's first steps, and DFT finished it. No distortion of lower symmetry was looked for, except any that an order of spins or orbitals brings, so the crystal may be unstable against one.", "The hull is built from a list of measured and predicted phases of these elements, in the same method. Most of those were relaxed by a learned potential and then loosely by DFT, which in a few left the potential's cell as it was.", "In our tests the cohesive energies of 22 transition metals missed by 0.4 eV per atom on average, and a compound carries its elements' errors in proportion.", "The states at the Fermi level are averaged over about 0.1 eV.", "A label such as Zn1 counts that element's sites, in the structure's order.", "The formation energy is relative to hcp Sc (ferromagnetic in r²SCAN, unlike the real metal; the moments lower that metal by about 40 meV per Sc atom), ω-Zr (lower in r²SCAN than its usual form) and hcp Zn.", "Our list of phases has no other structure of this formula, so none was compared."], "values": {"formation_energy_eV_per_atom": -0.201, "energy_above_hull_meV_per_atom": 0, "cohesive_energy_eV_per_atom": 2.03, "band_gap_eV": 0.0, "states_at_fermi_level_per_eV_per_atom": 0.2, "unenhanced_sommerfeld_coefficient_mJ_per_K2_per_mol_of_atoms": 0.46, "density_g_per_cm3": 7.38, "volume_Å3_per_atom": 14.78, "magnetic_order": "none", "dimensions_of_bonding": 3, "is_polar": true, "nearest_neighbours_Å": {"Zn–Zn": 2.46, "Zr–Zn": 2.96, "Sc–Zn": 2.99}, "neighbours": {"Sc": "19 Zn at 2.99 to 3.35 Å", "Zr": "19 Zn at 2.96 to 3.39 Å", "Zn1": "13 Zn at 2.58 to 2.93 Å and 1 Zr at 2.96 Å", "Zn2": "13 Zn at 2.58 to 2.93 Å and 1 Sc at 2.99 Å", "Zn3": "9 Zn at 2.46 to 2.78 Å, 1 Sc at 3.13 Å and 2 Zr at 3.22 and 3.39 Å", "Zn4": "10 Zn at 2.52 to 2.66 Å, 1 Sc at 3.29 Å and 1 Zr at 3.30 Å [icosahedron]", "Zn5": "9 Zn at 2.46 to 2.82 Å, 1 Zr at 3.11 Å and 2 Sc at 3.26 and 3.35 Å [distorted icosahedron]", "Zn6": "10 Zn at 2.52 to 2.93 Å, 1 Sc at 3.05 Å and 1 Zr at 3.05 Å"}, "lowest_mixture_of_other_formulas": [{"formula": "Sc2Zn17", "space_group": "R-3m", "share_of_atoms": 0.5, "formation_energy_eV_per_atom": -0.212, "structure_is_by_analogy": true}, {"formula": "Zr5Zn39", "space_group": "C2/m", "share_of_atoms": 0.386, "formation_energy_eV_per_atom": -0.203, "structure_is_from": "the Materials Project"}, {"formula": "ZrZn12", "space_group": "I4/mmm", "share_of_atoms": 0.114, "formation_energy_eV_per_atom": -0.151, "structure_is_from": "Alexandria"}], "energy_above_that_mixture_meV_per_atom": 0}, "structure": {"cell": {"a": 8.715, "c": 12.811}, "sites": [["Sc", "3a", 0, 0, -0.0009], ["Zr", "3a", 0, 0, 0.3336], ["Zn", "3a", 0, 0, 0.5644], ["Zn", "3a", 0, 0, 0.7657], ["Zn", "9b", 0.1625, 0.8375, 0.1508], ["Zn", "9b", 0.1674, 0.8326, 0.4991], ["Zn", "9b", 0.1735, 0.8265, 0.8471], ["Zn", "18c", 0.0005, 0.3021, 0.6659]], "relaxed_in": "r²SCAN", "before_relaxation": {"source": "a calculated one from the Alexandria database", "space_group": "R3m", "cell": {"a": 8.834, "c": 13.005}, "sites": [["Sc", "3a", 0, 0, 0], ["Zr", "3a", 0, 0, 0.3339], ["Zn", "3a", 0, 0, 0.5639], ["Zn", "3a", 0, 0, 0.7657], ["Zn", "9b", 0.1636, 0.8364, 0.15], ["Zn", "9b", 0.1685, 0.8315, 0.4998], ["Zn", "9b", 0.1758, 0.8242, 0.8474], ["Zn", "18c", 0.0003, 0.3033, 0.666]]}}, "notes_on_the_results": {"notes": ["The relaxed crystal is itself among the listed phases, one from Alexandria.", "No lower state came from starting with parallel or opposed spins."]}, "run_times": {"relaxation_and_ground_state": ["The learned potential PET-MAD, first guess at the structure, which DFT may not use (19 atoms): 14 s on 4 vCPUs (AMD EPYC).", "r²SCAN single point, 6 runs (19 atoms): from 19 s (112 k-points, light settings) to 70 s (112 k-points, spin-polarised, light settings) on 4 vCPUs (Intel Xeon), summing to 4.9 min.", "r²SCAN single point, 3 runs: from 28 s (19 atoms, 400 k-points) to 1.7 min (38 atoms, 64 k-points, spin-polarised, light settings) on 16 vCPUs (Intel Xeon), summing to 2.8 min.", "r²SCAN relaxation (19 atoms, 175 k-points, 4 steps): 31 s on 16 vCPUs (Intel Xeon).", "r²SCAN single point with band energies (19 atoms, 175 k-points, bands at 98 k-points): 65 s on 16 vCPUs (Intel Xeon).", "Together these used 91 vCPU-minutes."]}}